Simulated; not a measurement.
{"subject": "Diffusion of one Cr adatom at an A step (with a square microfacet) of Ir(111)", "series": ["Adatoms at an A step (with a square microfacet) of Ir(111), in which the adatom changes", "Cr adatoms at an A step (with a square microfacet) of metals' close-packed faces, in which the substrate's metal changes"], "substrate": "The cell has Ir₈₀ and one adatom, in 10.84 × 11.18 Å at 90°, and is 24.3 Å high. It was cut from the fcc crystal (a = 3.834 Å in r²SCAN+rVV10), with close-packed rows along x, and its lowest 40 atoms are held. The slab is the vicinal (3 2 2) face, whose straight steps have no kinks and lie only four or five rows apart. The clean slab was relaxed in each semilocal method, also from one random shake, which found nothing lower by over 0.02 eV. No other reconstruction was tried, whatever the real face does.", "method": {"r²SCAN+rVV10": "Plane-wave PAW in the DFT code, with a cutoff of 570 eV (the middle of a smooth one), 3 × 3 k-points centred on Γ, Gaussian smearing of 0.15 eV extrapolated to zero, and a dipole correction. Spin is collinear, with a free moment. Each site and saddle is converged to 0.03 eV/Å on DFT's own forces, and each saddle's DFT curvature along its path is negative or nearly zero, unless a doubt says otherwise. Forces had an SCF tolerance of 1e-6 eV an atom, which is looser than the default. Each energy had the default, and the program's search for lower electronic states.", "PBEsol": "Converged in the same way at its own lattice constant (-0.1%), with a cutoff of 420 eV. Its points began at r²SCAN+rVV10's, and it had no search of its own for other sites or paths.", "RPBE": "Converged in the same way at its own lattice constant (+1.4%), with a cutoff of 420 eV. Its points began at r²SCAN+rVV10's, and it had no search of its own for other sites or paths.", "search": "The learned potential PET-OMat-S v1.0.0, corrected to this case's 47 r²SCAN+rVV10 points, proposed the structures. From 18 unlike places it found 6 sites and traced 7 paths between sites, and 3 exchanges with one surface atom, of which DFT followed the lowest if it came within about 0.6 eV of the hops. Every energy here is DFT's, but which sites a saddle joins, and the stability of each point in other directions, rest on that corrected potential.", "left_out": "The energies have no zero-point or thermal part, and no spin–orbit coupling. The cell is neutral, and the surface has no defects but those named."}, "known_errors": ["Against 5 measured barriers along steps, r²SCAN+rVV10's median error is 35% (0.27 eV), and against 10 measured Ehrlich–Schwoebel barriers it is 0.15 eV (120% of their mean size), with 0.68 eV the worst. PBEsol's are 39% and 136%, and RPBE's 30% and 98%. Always guessing the median measured value would err by 18% and 0.05 eV (44%), so both miss our marks. It was noticed afterwards that one measured descent probably counts from a trap at the step's brink. Counted so, r²SCAN+rVV10's median error falls to 0.10 eV (85%), which still misses. Real steps have kinks, at which descent can be easier. On flat faces, mostly of metals, r²SCAN+rVV10's barriers have a median error of 26% against 87 measurements, which misses our mark of 20%.", "Against 26 measured adsorption energies of metal atoms, nearly all on metals, r²SCAN+rVV10's median error is 26% (0.53 eV; always guessing the measured median gives 15%), and it binds too strongly in 21. That misses our mark of 10%.", "A harder search from other starts, begun on another potential, was made for 7 random cases of this sort (1 slower one had not ended, and may do worse). It changed none of 27 barriers by over 0.03 eV, and 1 more had a value in only one of the searches. Rearranged structures are only met by chance, and it met one over 0.1 eV below the usual search's lowest in none of those cases.", "In 4 random cases at steps, one more layer with a finer k-mesh and more vacuum changed barriers by a mean of 0.02 eV (4% of their mean size) and at most 0.05 eV, and adsorption energies by a mean of 0.01 eV (1% or less of their mean size) and at most 0.01 eV. It changed one case's Ehrlich–Schwoebel barriers by more, from +0.09 to -0.06 eV by a hop, and from -0.07 to -0.16 by exchange. Wider terraces weren't tried. "], "meanings": "An adsorption energy is from the clean slab and the free atom, and is negative where the atom binds. The terrace's hop runs along the step, between the first and second rows behind the edge's own. A barrier for descending counts from the lowest site at the brink, or from the terrace's if the brink has none. An Ehrlich–Schwoebel barrier is the descent's saddle less that of the terrace's hop. In an exchange the adatom takes the place of an atom of the edge, and pushes it out to the step's foot. Exchange on the terrace and along the foot isn't covered, though on some (100) faces it is the terrace's easier move.", "energies_eV": {"barrier for hopping on the terrace": {"r²SCAN+rVV10": 0.149, "PBEsol": 0.239, "RPBE": 0.165}, "barrier for hopping along the step's foot": {"r²SCAN+rVV10": 0.594, "PBEsol": 0.764, "RPBE": 0.628}, "barrier for descending by a hop": {"r²SCAN+rVV10": 0.358, "PBEsol": 0.472, "RPBE": 0.336}, "Ehrlich–Schwoebel barrier, by a hop": {"r²SCAN+rVV10": 0.265, "PBEsol": 0.203, "RPBE": 0.166}, "barrier for descending by exchange": {"r²SCAN+rVV10": 0.937, "PBEsol": 0.795, "RPBE": 0.732}, "Ehrlich–Schwoebel barrier, by exchange": {"r²SCAN+rVV10": 0.843, "PBEsol": 0.525, "RPBE": 0.562}, "energy at the step's foot, from the terrace": {"r²SCAN+rVV10": -1.198, "PBEsol": -1.276, "RPBE": -1.072}, "adsorption energy at the step's foot": {"r²SCAN+rVV10": -4.715, "PBEsol": -5.127, "RPBE": -4.102}}, "agreement_between_methods": ["The barrier for hopping along the step's foot spans 0.170 eV among these 3 methods, or 26% of their mean size.", "The adsorption energy at the step's foot spans 1.025 eV among these 3 methods, or 22% of their mean size.", "Of descent by a hop and descent by exchange, descent by a hop is lower in r²SCAN+rVV10, PBEsol and RPBE.", "They agree on the sign of each energy that more than one of them gives."], "rates_per_second": {"about": "At 25, 100, 250 and 400 °C, for crossing one copy of that saddle from the site that its barrier counts from, by transition-state theory with no tunnelling or recrossing. Every method takes r²SCAN+rVV10's prefactors, which treat the adatom alone, on a held slab, as a quantum harmonic oscillator. The prefactors haven't been checked against measurements, and an error of 0.1 eV in a barrier changes a rate 49-fold at 25 °C and 5.6-fold at 400 °C.", "hopping on the terrace": {"prefactor": "2.4e12, 2.4e12, 2.4e12, 2.4e12 (from vibrations of 3.1, 3.1 and 5.9 THz at the site, and 3.8 and 6.1 THz across the saddle)", "note": "The barrier is under 3 kT from 400 °C in r²SCAN+rVV10 and RPBE. The motion is then no longer by separate hops, and the rate is only a scale.", "r²SCAN+rVV10": "7.3e9, 2.3e10, 8.9e10, 1.9e11", "PBEsol": "2.2e8, 1.4e9, 1.2e10, 3.9e10", "RPBE": "3.9e9, 1.4e10, 6.2e10, 1.4e11", "fastest_over_slowest": "33, 16, 7.4, 4.7"}, "hopping along the step's foot": {"prefactor": "6.5e12, 6.4e12, 6.4e12, 6.4e12 (from vibrations of 4.3, 4.4 and 6.1 THz at the site, and 2.8 and 6.5 THz across the saddle)", "r²SCAN+rVV10": "5.9e2, 6.1e4, 1.2e7, 2.3e8", "PBEsol": "7.9e-1, 3.1e2, 2.8e5, 1.2e7", "RPBE": "1.6e2, 2.1e4, 5.7e6, 1.3e8", "fastest_over_slowest": "7.5e2, 2.0e2, 43, 19"}, "descending by a hop": {"prefactor": "2.8e12, 2.8e12, 2.8e12, 2.8e12 (from vibrations of 2.8, 3.2 and 5.9 THz at the site, and 3.3 and 5.7 THz across the saddle)", "r²SCAN+rVV10": "2.5e6, 4.1e7, 9.9e8, 5.8e9", "PBEsol": "2.9e4, 1.2e6, 7.9e7, 8.1e8", "RPBE": "5.9e6, 8.1e7, 1.6e9, 8.5e9", "fastest_over_slowest": "2.0e2, 69, 20, 10"}, "descending by exchange": {"prefactor": "2.4e12, 2.4e12, 2.4e12, 2.4e12 (assumed to be that for hopping on the terrace, so these rates may be tenfold off or more)", "r²SCAN+rVV10": "3.5e-4, 5.3e-1, 2.3e3, 2.3e5", "PBEsol": "8.8e-2, 4.4e1, 5.3e4, 2.7e6", "RPBE": "1.0e0, 3.1e2, 2.1e5, 8.0e6", "fastest_over_slowest": "2.9e3, 5.9e2, 94, 34"}}, "sites_and_saddles_in_r²SCAN+rVV10": {"terrace site": {"nearest_neighbours_A": "3 Ir at 2.52", "distance_beyond_the_edge's_row_A": -3.0, "height_over_the_edge's_row_A": 2.02, "most_displaced_atom_of_the_slab": "Ir, by 0.07 Å", "adatom's_Bader_charge_e": 0.86, "adatom's_Hirshfeld_moment_muB": 3.85, "cell's_moment_muB": 3.12, "change_in_the_work_function_eV": -0.77, "atoms_around_the_adatom_A": "Cr 0.00 0.00 0.00; Ir 0.00 1.20 -2.22; Ir -1.40 -1.17 -1.74; Ir 1.40 -1.17 -1.74; Ir 0.00 -3.36 -1.38; Ir -2.72 1.15 -2.23; Ir 2.72 1.15 -2.23; Ir 0.00 -0.81 -4.07"}, "saddle on the terrace": {"energy_over_the_terrace_site_eV": 0.149, "nearest_neighbours_A": "1 Ir at 2.46, 1 Ir at 2.47", "distance_beyond_the_edge's_row_A": -3.41, "height_over_the_edge's_row_A": 2.1, "most_displaced_atom_of_the_slab": "Ir, by 0.07 Å", "adatom's_Bader_charge_e": 0.83, "adatom's_Hirshfeld_moment_muB": 4.03, "cell's_moment_muB": 3.59, "change_in_the_work_function_eV": -0.8, "adatom's_rough_share_of_the_motion_along_the_path": 0.98, "atoms_around_the_adatom_A": "Cr 0.00 0.00 0.00; Ir 0.67 -1.60 -1.75; Ir -0.74 0.79 -2.22; Ir 1.98 0.73 -2.19; Ir -2.07 -1.54 -1.75; Ir -0.72 -3.77 -1.38; Ir 3.36 -1.55 -1.78; Ir 0.64 3.06 -2.70; Ir -3.44 0.73 -2.23"}, "site at the brink": {"energy_over_the_terrace_site_eV": 0.056, "nearest_neighbours_A": "1 Ir at 2.50, 2 Ir at 2.52", "distance_beyond_the_edge's_row_A": -0.69, "height_over_the_edge's_row_A": 2.01, "most_displaced_atom_of_the_slab": "Ir, by 0.06 Å", "adatom's_Bader_charge_e": 0.81, "adatom's_Hirshfeld_moment_muB": 3.84, "cell's_moment_muB": 2.48, "change_in_the_work_function_eV": -0.85, "atoms_around_the_adatom_A": "Cr 0.00 0.00 0.00; Ir 0.00 1.17 -2.21; Ir -1.38 -1.11 -1.79; Ir 1.38 -1.11 -1.79; Ir -2.72 1.13 -2.23; Ir 2.72 1.13 -2.23; Ir 0.00 -0.89 -4.04"}, "saddle of the descent by a hop": {"energy_over_the_terrace_site_eV": 0.414, "nearest_neighbours_A": "2 Ir at 2.46", "distance_beyond_the_edge's_row_A": 0.67, "height_over_the_edge's_row_A": 1.97, "most_displaced_atom_of_the_slab": "Ir, by 0.06 Å", "adatom's_Bader_charge_e": 0.72, "adatom's_Hirshfeld_moment_muB": 4.13, "cell's_moment_muB": 2.59, "change_in_the_work_function_eV": -0.93, "adatom's_rough_share_of_the_motion_along_the_path": 0.98, "atoms_around_the_adatom_A": "Cr 0.00 0.00 0.00; Ir 1.38 0.26 -2.01; Ir -1.38 0.26 -2.01; Ir 0.00 2.47 -2.45; Ir 0.00 0.44 -4.28; Ir 1.36 -1.84 -3.70; Ir -1.36 -1.84 -3.70"}, "saddle of the descent by exchange": {"energy_over_the_terrace_site_eV": 0.993, "nearest_neighbours_A": "1 Ir at 2.31, 1 Ir at 2.43, 1 Ir at 2.57", "distance_beyond_the_edge's_row_A": -0.48, "height_over_the_edge's_row_A": 1.31, "most_displaced_atom_of_the_slab": "Ir, by 1.27 Å, with its neighbours 1 Cr at 2.31, 1 Ir at 2.43, 1 Ir at 2.44 Å", "adatom's_Bader_charge_e": 0.87, "adatom's_Hirshfeld_moment_muB": 3.22, "cell's_moment_muB": 1.27, "change_in_the_work_function_eV": -0.35, "adatom's_rough_share_of_the_motion_along_the_path": 0.34, "atoms_around_the_adatom_A": "Cr 0.00 0.00 0.00; Ir -1.18 -1.76 -0.91; Ir 0.87 1.59 -1.62; Ir 2.17 -0.73 -1.15; Ir -1.85 1.52 -1.56; Ir 0.86 -0.53 -3.39; Ir -3.35 -0.70 -1.14; Ir -1.83 -0.54 -3.34; Ir -0.45 -2.89 -2.95; Ir 3.56 1.48 -1.60"}, "site at the step's foot": {"energy_over_the_terrace_site_eV": -1.198, "nearest_neighbours_A": "2 Ir at 2.53, 2 Ir at 2.68, 1 Ir at 2.73", "distance_beyond_the_edge's_row_A": 2.33, "height_over_the_edge's_row_A": 0.02, "most_displaced_atom_of_the_slab": "Ir, by 0.06 Å", "adatom's_Bader_charge_e": 0.95, "adatom's_Hirshfeld_moment_muB": 3.5, "cell's_moment_muB": 2.38, "change_in_the_work_function_eV": -0.33, "atoms_around_the_adatom_A": "Cr 0.00 0.00 0.00; Ir -1.38 0.17 -2.12; Ir 1.38 0.17 -2.12; Ir 1.36 2.26 -0.47; Ir -1.36 2.26 -0.47; Ir 0.00 -2.10 -1.74; Ir 0.00 2.48 -2.71; Ir -2.72 -2.10 -1.79; Ir 2.72 -2.10 -1.79"}, "saddle along the step's foot": {"energy_over_the_terrace_site_eV": -0.604, "nearest_neighbours_A": "1 Ir at 2.43, 2 Ir at 2.76, 1 Ir at 2.80", "distance_beyond_the_edge's_row_A": 2.86, "height_over_the_edge's_row_A": -0.01, "most_displaced_atom_of_the_slab": "Ir, by 0.11 Å", "adatom's_Bader_charge_e": 0.91, "adatom's_Hirshfeld_moment_muB": 3.86, "cell's_moment_muB": 3.09, "change_in_the_work_function_eV": -0.41, "adatom's_rough_share_of_the_motion_along_the_path": 0.98, "atoms_around_the_adatom_A": "Cr 0.00 0.00 0.00; Ir 0.01 0.74 -2.31; Ir -1.35 -1.57 -1.82; Ir 1.36 -1.57 -1.82; Ir 0.01 2.75 -0.56; Ir -2.72 0.70 -2.21; Ir 2.73 0.70 -2.21; Ir -2.71 2.79 -0.55; Ir 2.72 2.79 -0.55; Ir 0.01 -3.90 -1.40"}}, "clean_surface": {"work_function_eV": {"r²SCAN+rVV10": 5.49, "PBEsol": 5.48, "RPBE": 5.22}}, "free_atom": {"moment_muB": {"r²SCAN+rVV10": 6.0, "PBEsol": 6.0, "RPBE": 6.0}}, "run_times": ["r²SCAN+rVV10 relaxation of a bulk metal in the DFT code (1 atoms): 12 s on 8 vCPUs (AMD EPYC).", "r²SCAN+rVV10 relaxation of a clean slab (80 atoms): 1,100 s on 16 vCPUs (AMD EPYC).", "search for sites and paths on the learned potential PET-OMat-S v1.0.0 (81 atoms): 259 s on 8 vCPUs (Intel Xeon).", "r²SCAN+rVV10 single points that steer the search in the DFT code, 8 runs (81 atoms): 19 to 35 s each on one H100.", "search for sites and paths on the learned potential PET-OMat-S v1.0.0, corrected to the DFT points so far, 4 runs (81 atoms): 176 to 344 s each on 8 vCPUs (AMD EPYC).", "r²SCAN+rVV10 points that settle a minimum, and its search for lower states, in the DFT code, 5 runs (81 atoms): 52 to 77 s each on one H100.", "r²SCAN+rVV10 points that settle a saddle, and its search for lower states, in the DFT code, 4 runs (81 atoms): 63 to 107 s each on one H100.", "r²SCAN+rVV10 single point of a clean slab, with the search for lower states, in the DFT code (80 atoms): 826 s on 16 vCPUs (AMD EPYC).", "r²SCAN+rVV10 states of a free atom in the DFT code (1 atoms): 37 s on 8 vCPUs (AMD EPYC).", "r²SCAN+rVV10 single points for the adatom's vibrations in the DFT code, 6 runs (81 atoms): 49 to 76 s each on one H100.", "PBEsol relaxation of a bulk metal in the DFT code (1 atoms): 8 s on 8 vCPUs (AMD EPYC).", "PBEsol relaxation of a clean slab, 2 runs (80 atoms): 39 to 290 s each on 16 vCPUs (AMD EPYC).", "PBEsol single point of a clean slab, with the search for lower states, in the DFT code (80 atoms): 305 s on 16 vCPUs (AMD EPYC).", "PBEsol states of a free atom in the DFT code (1 atoms): 10 s on 8 vCPUs (AMD EPYC).", "PBEsol points that settle a minimum, and its search for lower states, in the DFT code, 3 runs (81 atoms): 40 to 43 s each on one H100.", "PBEsol points that settle a saddle, and its search for lower states, in the DFT code, 4 runs (81 atoms): 46 to 67 s each on one H100.", "RPBE relaxation of a bulk metal in the DFT code (1 atoms): 9 s on 8 vCPUs (AMD EPYC).", "RPBE relaxation of a clean slab, 2 runs (80 atoms): 39 to 423 s each on 16 vCPUs (AMD EPYC).", "RPBE single point of a clean slab, with the search for lower states, in the DFT code (80 atoms): 300 s on 16 vCPUs (AMD EPYC).", "RPBE states of a free atom in the DFT code (1 atoms): 10 s on 8 vCPUs (AMD EPYC).", "RPBE points that settle a minimum, and its search for lower states, in the DFT code, 3 runs (81 atoms): 34 to 50 s each on one H100.", "RPBE points that settle a saddle, and its search for lower states, in the DFT code, 4 runs (81 atoms): 39 to 175 s each on one H100."]}